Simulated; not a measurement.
{"formula": "NaTlCo2Cl8", "space_group": "P-1", "property": "magnetic ground state among collinear orders", "method": {"name": "r²SCAN+U+rVV10 (U = 2.3 eV on Co)", "program": "dft", "known_error": "On oxides and halides with a U in our tests, it told rightly whether a magnet has a net moment or is an antiferromagnet in 158 of 184, missed measured ordered moments by 0.3 μB on average, and gave an order to 10 of 11 that really have none. Its competing phases and elements may have used any of our builds. Put on one zero, their energies agreed within 0.13 meV per atom in nine of ten, but about one magnetic run in fifty ended in another state."}, "notes": ["The moments are spins alone, and a site's is that within a sphere whose radius is about 0.4 of its atom's shortest bond.", "A label such as Cl2 counts that element's sites, in the structure's order.", "The values with spin–orbit coupling rest on a further run, with no atom moved and the spins started along c. All the others leave it out.", "In our tests on five chlorides and bromides, the gap in r²SCAN with a U was up to 1.5 eV too narrow.", "With a U, an order of the d orbitals can distort a crystal far more than it really does."], "caution": "Some of these results are doubtful; see the notes after them.", "structure": {"cell": {"a": 6.268, "b": 6.282, "c": 9.553, "alpha": 71.22, "beta": 89.71, "gamma": 61.43}, "sites": [["Na", "1a", 0, 0, 0], ["Tl", "1f", 0.5, 0, 0.5], ["Co", "2i", 0.2502, 0.5022, 0.7425], ["Cl", "2i", 0.0662, 0.2343, 0.1846], ["Cl", "2i", 0.1659, 0.676, 0.499], ["Cl", "2i", 0.3064, 0.1097, 0.8154], ["Cl", "2i", 0.4061, 0.5316, 0.1788]], "relaxed_in": "r²SCAN+U+rVV10 (U = 2.3 eV on Co)", "starting_structure": "a calculated one from the Alexandria database"}, "values": {"magnetic_order": "antiferromagnetic", "kind_of_order_is_decided_in_this_method": true, "net_moment_μB_per_formula_unit": 0.0, "site_moments_μB": {"Co": [2.84, -2.84], "Cl2": [0.18, -0.18], "Cl1": [0.16, -0.16], "Cl4": [0.17, -0.17], "Cl3": [0.16, -0.16]}, "with_spin_orbit": {"sizes_of_spin_moments_μB": {"Co": 2.84, "Cl": 0.17}}, "without_it_on_the_same_k_points": {"sizes_of_spin_moments_μB": {"Co": 2.84, "Cl": 0.17}}, "list_of_orders": [{"order": "the ground state's order (spins opposed in none of the Co–Co pairs at 5.59 Å, none at 5.62 Å, all at 5.76 Å, none at 5.82 Å and all at 5.92 Å)", "energy_meV_per_magnetic_atom": -4.3}, {"order": "spins opposed in none of the Co–Co pairs at 5.59 Å, all at 5.62 Å, all at 5.76 Å, half at 5.82 Å and all at 5.92 Å", "energy_meV_per_magnetic_atom": -4.1}, {"order": "spins opposed in none of the Co–Co pairs at 5.59 Å, all at 5.62 Å, all at 5.76 Å, half at 5.82 Å and none at 5.92 Å", "energy_meV_per_magnetic_atom": -3.9}, {"order": "spins opposed in none of the Co–Co pairs at 5.59 Å, none at 5.62 Å, all at 5.76 Å, all at 5.82 Å and none at 5.92 Å", "energy_meV_per_magnetic_atom": -3.5}, {"order": "spins opposed in all of the Co–Co pairs at 5.59 Å, none at 5.62 Å, none at 5.76 Å, half at 5.82 Å and all at 5.92 Å", "energy_meV_per_magnetic_atom": -3.4}, {"order": "parallel spins", "energy_meV_per_magnetic_atom": 0}]}, "ground_state": {"method": "r²SCAN+U+rVV10", "program": "dft", "energy_above_hull_meV_per_atom": 163}, "notes_on_the_results": {"notes": ["By their coarse meshes of k-points, the list's energies can be several meV off.", "The crystal's relaxation began in space group R-3 with 12 atoms in the primitive cell, and didn't keep that symmetry.", "Spins are parallel out to 5.62 Å, and opposed in all of the Co–Co pairs at 5.76 Å and in none at 5.83 Å. The spins form alternating (010) layers, 5.1 Å apart.", "This is the lowest state found from 17 collinear starts. The list's distances and energies, per Co, are from rougher runs with fewer k-points, on the structure relaxed from parallel spins. With the two compared states relaxed and with the full k-points, this state lies 4.4 meV per Co below parallel spins. The list leaves out further states, from −3.1 up.", "The electrons with a U may settle in several states, and this is the lowest that a search found in this cell. The orbitals with a U have less symmetry than the starting structure, and the atoms were free to follow. A run that starts from free atoms' orbitals, with high parallel spins, ends instead in a metal. That lies 47 meV per atom above the lowest state that a search of the orbitals finds, with both on a starting guess that a learned potential had relaxed and DFT hadn't."]}}